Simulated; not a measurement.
{"formula": "ZnTa2O6", "space_group": "Pbcn", "property": "point defect", "of": {"defect": "W on Ta's site", "site": ["Ta", "4c", 0, 0.444, 0.25]}, "method": {"name": "DD-RSH-CAM supercell at one k-point, with the atoms held where r²SCAN left them after a search in PBEsol, and corrected for its size, with a higher spin's energy counted from its closed shell's by a second code", "program": "VASP 6.6.1, with our DFT code for the band gap and the permittivities, our DFT code for the energy of a higher spin against its closed shell, and pydefect 0.10.1 for the correction", "known_error": "Seventeen donors' levels were 0.19 eV from measured ones on average, but the six deeper than 0.1 eV were 0.4 off and the worst 1.7. None of those checks against measurement had a state whose energy was counted from its closed shell's by a second code, as one is here."}, "notes": ["Charges from +1 to −1 were calculated, in a supercell of 144 atoms whose images lie 10.1 Å apart. There, at one mean-value k-point, away from Γ, VASP relaxed eleven defect structures with PBEsol, and then, with r²SCAN, the best at each charge that the defect held. A relaxation stops, often at its first step in the second functional, once it is predicted to gain under 4 meV more in the first or 8 meV in the second, and that gain is counted. One that runs out of steps may have up to 50 meV left. The size correction (after Kumagai and Oba) uses a static permittivity of 27 to 52 by axis. Of two sites it is on the one that is lowest at a charge of +1, by 0.36 eV in PBEsol. Its other charges were started only there, and on another site its levels may differ.", "Where W has a partly filled d or f shell, its levels are less sure, since its structures and spins come from semilocal functionals, and a hybrid too can misplace such a shell.", "Spin–orbit coupling is left out, though it is strong in the 5d shell of W, so any level or spin that involves that shell is less sure.", "The remaining notes are on the crystal's structure and ground state.", "In a wide-gap oxide of Ti, V, Nb, Ta, Mo or W, the gap in r²SCAN is typically 0 to 15% below the measured edge of absorption, by our tests."], "caution": "Some of these results are doubtful; see the notes after them.", "values": {"host_band_gap_eV": 5.76, "stable_charges": [1, 0, -1], "transition_levels": [{"charges": "+1/0", "above_valence_band_eV": 4.11, "below_conduction_band_eV": 1.64}, {"charges": "0/-1", "above_valence_band_eV": 4.78, "below_conduction_band_eV": 0.97}]}, "structure": {"cell": {"a": 4.707, "b": 17.119, "c": 5.059}, "sites": [["Zn", "4c", 0, 0.1022, 0.25], ["Ta", "4c", 0, 0.444, 0.25], ["Ta", "4c", 0, 0.7802, 0.25], ["O", "8d", 0.2187, 0.4646, 0.5719], ["O", "8d", 0.2299, 0.1286, 0.5987], ["O", "8d", 0.239, 0.2106, 0.0738]], "relaxed_in": "r²SCAN", "starting_structure": "a measured one from the Crystallography Open Database"}, "ground_state": {"method": "r²SCAN", "program": "our DFT code", "energy_above_hull_meV_per_atom": 0, "magnetic_order": "none"}, "notes_on_the_results": {"notes": ["VASP then ran DD-RSH-CAM on four of the defect's structures and on the perfect cell, with the atoms held. Those are the states that were stable in r²SCAN or might become so, with any other spin that lay lowest in PBEsol but that neither of the two could hold, and the hybrid hasn't tested any other charge. The valence-band top is the perfect cell's highest level, moved by r²SCAN's step from its k-point to the true top, and the gap of 5.8 eV is DD-RSH-CAM's by our DFT code. These values leave out spin–orbit coupling, which narrows the ground state's gap by 0.09 eV. DD-RSH-CAM's share of exact exchange falls from 100% at short range to 20% at long range, which is the inverse of the crystal's electronic permittivity, and is half way between at 0.3 Å. Where a band edge is made of d levels whose shell isn't full, DD-RSH-CAM's gap can be far too wide: by 1 to 3 eV in the monoxides from MnO to NiO (Liu et al., 2020, J. Phys.: Condens. Matter 32, 015502). In our tests it is 0.7 eV too wide in TiO₂, whose shell is empty, and in LiCoO₂, whose cobalt has no moment, it is 6.5 eV where HSE06 gives 4.2.", "As the Fermi level rises through the gap, the defect's charge goes from +1 to 0, then −1. (+1/0) lies 4.11 eV above the valence-band top and 1.64 eV below the conduction-band bottom. (0/−1) lies 4.78 eV above the valence-band top and 0.97 eV below the conduction-band bottom.", "At a charge of +1, it has 6 O at 1.86 to 2.03 Å, where Ta had 6 O at 1.94 to 2.08 Å. At a charge of 0, with one unpaired electron and 83% of the atoms' spin on one W, it has 6 O at 1.90 to 2.08 Å, where Ta had 6 O at 1.94 to 2.08 Å. At a charge of −1, with two unpaired electrons and 73% of the atoms' spin on one W, it has 6 O at 1.96 to 2.07 Å, where Ta had 6 O at 1.94 to 2.08 Å.", "Where a closed shell's last filled and first empty orbitals lay close in energy and were at least partly localised, our DFT code relaxed it in r²SCAN both without spin and as a triplet. For the charge of −1, where they lay 0.06 eV apart, the triplet was then relaxed in VASP too, and there it lies 0.26 eV lower than the closed shell, and so takes its place. Our DFT code then ran DD-RSH-CAM on both spins, each held at its own structure in r²SCAN. The higher spin's energy is VASP's for the closed shell plus our DFT code's difference, and its atoms' spins are our DFT code's, by Hirshfeld's partition. In DD-RSH-CAM the triplet at −1 is 0.79 eV lower than the closed shell, and takes its place. No state with opposed spins and no net moment was sought.", "At a charge of −1, DD-RSH-CAM leaves a force of 1.3 eV/Å, net of any in the perfect cell, on an atom, so that state might gain up to some tenths of an eV by relaxing. With self-interaction taken out, the study in r²SCAN traps an electron 0.98 eV from the conduction-band bottom, at a charge of 0. Methods can differ by half an eV or more on such a carrier, even on one structure.", "Each charge's spin was chosen at a k-point that splits degenerate levels, and in PBEsol unless another came close there or a triplet was run as above, so a higher one may be the true one. Only the nearest neighbours are listed, so longer bonds may be left out.", "In the study in r²SCAN, the last electron at a charge of −1 is bound hardly more deeply, if at all, than one that traps itself in the perfect crystal, which gains perhaps 0.28 eV with its self-interaction avoided. So it may belong or pass to the host, and that charge may not be stable."]}, "run_times": {"this_property": ["Our DFT code, r²SCAN DFPT permittivity and Born charges with their ground state (36 atoms, 24 k-points, further k-points of its own for the field's response): 33 s on 16 vCPUs (AMD EPYC).", "Our DFT code, RPA@r²SCAN dielectric matrix at one q-point with its ground state (36 atoms, 4 k-points, 1,701 empty bands, 150 eV screening cutoff): 1.9 min on 16 vCPUs (AMD EPYC).", "Our DFT code, DD-RSH-CAM single point (36 atoms, 18 k-points): 2.2 min on 16 vCPUs (AMD EPYC).", "Our DFT code, DD-RSH-CAM's screened stand-in single point with band energies (36 atoms, 18 k-points, bands at 5 k-points): 4.8 min on 16 vCPUs (AMD EPYC).", "Our DFT code, r²SCAN single point (36 atoms, 24 k-points): 17 s on 4 vCPUs (AMD EPYC).", "Our DFT code, HSE06 single point with band energies (36 atoms, 18 k-points, bands at 5 k-points): 3.6 min on 16 vCPUs (AMD EPYC).", "Our DFT code, r²SCAN single point with band energies (36 atoms, 50 k-points, bands at 4 k-points): 11 s on 16 vCPUs (AMD EPYC).", "Our DFT code, r²SCAN DFPT Γ-point phonons, permittivity and Born charges with their ground state (36 atoms, 24 k-points, further k-points of its own for the field's response): 2.3 min on 16 vCPUs (AMD EPYC).", "pydefect, finite-size charge corrections, 24 runs: 2 to 16 s each on 4 vCPUs, summing to 97 s.", "Our DFT code, r²SCAN relaxation of a supercell's atoms, to compare its spins (144 atoms, 1 k-point, 2 steps): 7.0 min on 4 vCPUs (Intel Xeon).", "Our DFT code, r²SCAN relaxation of a supercell's atoms, to compare its spins (144 atoms, 1 k-point, spin-polarised, 6 steps): 23 min on 16 vCPUs (Intel Xeon).", "Our DFT code, DD-RSH-CAM single point of a supercell, to compare its spins, 2 runs (144 atoms, 1 k-point): 8.9 min and 18 min (spin-polarised) on 16 vCPUs (Intel Xeon).", "Its runs, timed or not, include those on the perfect crystal, and the semilocal search for the defect's structures."]}}